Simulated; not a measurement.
{"formula": "Hf3Al2", "space_group": "P4_2/mnm", "property": "Bader charges", "method": {"name": "r²SCAN, with Bader's analysis of the density", "program": "our DFT code", "known_error": "In our tests on over 100 crystals, our DFT code's and VASP's mean charges of an element differed by 0.01 e in the median, and by about 0.3 e at most, in perchlorates, where our DFT code's match a calculation with all the electrons."}, "notes": ["Sites are numbered by element in the order of the structure's list, and are given only where an element's atoms differ by 0.05 e or more.", "A Bader charge is not an oxidation state: in a salt it's usually smaller, and in an alloy it also counts how the atoms share the space.", "Our own script averages the atoms' charges, and gives any maximum of the density on a bond between two like atoms of a non-metal or metalloid to those atoms.", "Electrons between the atoms, as in an electride, count as an atom's unless the density has a maximum there.", "The values leave out spin–orbit coupling."], "structure": {"cell": {"a": 7.545, "c": 6.878}, "sites": [["Hf", "4d", 0, 0.5, 0.25], ["Hf", "4f", 0.1545, 0.1545, 0], ["Hf", "4g", 0.2978, 0.7022, 0], ["Al", "8j", 0.3787, 0.3787, 0.2099]], "relaxed_in": "r²SCAN", "starting_structure": "a calculated one from the Materials Project"}, "values": {"mean_charges_e": {"Hf": 0.76, "Al": -1.14}, "charges_of_unlike_sites_e": {"Hf1": 0.72, "Hf2": 0.92, "Hf3": 0.63}, "mean_basin_volumes_Å3": {"Hf": 18.9, "Al": 20.6}}, "ground_state": {"method": "r²SCAN", "program": "our DFT code", "energy_above_hull_meV_per_atom": 37, "magnetic_order": "none"}, "run_times": {"this_property": ["Our DFT code, r²SCAN single point with Bader charges (20 atoms, 250 k-points): 30 s on 16 vCPUs (AMD EPYC)."]}}